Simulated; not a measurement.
{"guest": "H", "face": "Ni(111)", "about": "H on the face and between the atoms under it. That bears on whether it gathers at the face of a growing film of Ni, or is buried in it.", "coverage": "1 H atom in the cell, or 2.1 on each nm²", "method": "Plane-wave PAW DFT in VASP 6.6.1, with its usual datasets at 450 eV. rev-vdW-DF2 made the structures, from the proposals of the learned potential PET-MAD. RPBE, BEEF-vdW and r²SCAN+rVV10 are single points on those, with all lengths scaled to each one's own lattice. The face is an ideal one, in a small cell with no other defect, and energies are electronic unless they say otherwise. The slab is Ni54, 10.1 Å thick with its lowest 18 atoms held, in a cell of 0.48 nm² by 23.6 Å. Its k-mesh is 3×3 for structures and 5×5 for energies, which are extrapolated from a Gaussian smearing of 0.2 eV, and have a dipole correction. The slab is a ferromagnet in every run, and rev-vdW-DF2's nonlocal term has its form for spin. Against rev-vdW-DF2's, lengths are +1.8% in RPBE, +1.2% in BEEF-vdW, -0.6% in r²SCAN+rVV10. A depth is measured from the surface that a ball of radius 4 Å traces as it rolls over the film's nuclei. An atom is on the face where that is negative, shallow down to 2.15 Å, and deep from there to 4.3 Å.", "search": "PET-MAD relaxed 89 starts of the atom, on the face and under it, and found 9 minima that leave the other atoms on their sites. DFT relaxed the lowest few of each zone. A zone's state is the lowest that ended there. Any structure in which whole planes of the film had slid was set aside, even if lower, since these values are for the unfaulted film. PET-MAD then tried 12 bands between near minima, and 48 pushes of the atom. A top is the highest saddle that DFT converged on the lowest route that was found between two states, and was followed down on both sides. A route may begin at any site on the face whose depth is less than −0.8 Å, since moves along the face are taken to be easier. A lower state or route may exist, and a hop this near the face needn't have the bulk's barrier.", "known_errors": ["Our check against measurements, mostly quoted ones, had only lone atoms in pure metals, with no halogen and only two on a lattice site. It added the interstitials' zero-point energies. For the deepest H's energy against the enthalpy of solution in the bulk, in 14 cases (H), rev-vdW-DF2 was off by a mean 0.11 eV (24% of their mean size), and by 21% in the changes between them, which met our mark. The first figure is 42% in RPBE, 52% in BEEF-vdW and 23% in r²SCAN+rVV10. For the face's state against the deepest, beside the enthalpy of segregation, in 15 cases (C, S, Si and H), rev-vdW-DF2 was off by a mean 0.29 eV (23% of their mean size), and by 56% in the changes between them, which missed our mark. The first figure is 25% in RPBE, 25% in BEEF-vdW and 30% in r²SCAN+rVV10. Those on a lattice site were off by 0.70 eV (50%) and 0.75 eV (79%), against measurements that we had marked beforehand as weak.", "For the barriers against measured ones, most of which are of diffusion in the bulk and were set beside the inner hop's, in 15 cases (C, H, N and O), rev-vdW-DF2 was off by a mean 0.24 eV (18% of their mean size), and by 34% in the changes between them, which missed our mark. The first figure is 17% in RPBE, 19% in BEEF-vdW and 19% in r²SCAN+rVV10.", "In random samples, the differences between a case's states and tops moved by a mean 0.01 eV (1% of their mean size) and at most 0.10 eV, in 174 cases, with two more k-points each way in rev-vdW-DF2. Lone atoms' formation energies then moved by a mean 0.01 eV (1% of their mean size) and at most 0.14 eV, in 171 cases. The Bader charges' grid wasn't tested.", "Our DFT code, a second code with its own datasets, differed on the energies between states and tops by a mean 0.02 eV (1% of their mean size) and at most 0.14 eV, in 122 cases, and in r²SCAN+rVV10 by a mean 0.02 eV (1% of their mean size) and at most 0.15 eV, in 122 cases. It didn't repeat the formation energies.", "On lattice sites, a larger slab moved those differences in rev-vdW-DF2 by a mean 0.11 eV (13% of their mean size) and at most 0.53 eV, in 18 cases, and the formation energies by a mean 0.09 eV (5% of their mean size) and at most 0.59 eV, in 20 cases.", "Between the atoms, a larger slab moved those differences in rev-vdW-DF2 by a mean 0.08 eV (4% of their mean size) and at most 0.37 eV, in 9 cases, and the formation energies by a mean 0.05 eV (4% of their mean size) and at most 0.20 eV, in 9 cases.", "With three times the starts, on the same potential, 1 of 119 states and 1 of 15 tops were new or over 0.05 eV lower."], "states": {"on the face": {"formation_energy_eV": {"from": "½ H2, in the gas", "rev-vdW-DF2": -0.54, "RPBE": -0.38, "BEEF-vdW": -0.33, "r²SCAN+rVV10": -0.59, "range": "0.26 eV, 57% of their mean size", "signs": "agree"}, "in_rev-vdW-DF2": {"depth_Å": -1.17, "height_over_the_clean_face's_outermost_atoms_Å": 0.95, "nearest_neighbours_Å": {"Ni": [1.7, 1.7, 1.7]}, "bader_charge_e": -0.22, "largest_move_of_a_film_atom_Å": 0.04, "strain_energy_of_the_film_without_its_guests_on_the_structures_mesh_eV": 0.01, "change_of_the_cell's_moment_μB": -0.4, "wavenumbers_cm-1": "858 861 1130", "it_and_its_neighbours_Å": "H 0.00 0.00 0.95; Ni 0.00 -1.44 0.04; Ni -1.24 0.72 0.04; Ni 1.24 0.72 0.04"}}, "shallow": {"formation_energy_eV": {"from": "½ H2, in the gas", "rev-vdW-DF2": 0.15, "RPBE": 0.26, "BEEF-vdW": 0.33, "r²SCAN+rVV10": 0.17, "range": "0.18 eV, 79% of their mean size", "signs": "agree"}, "energy_over_that_on_the_face_eV": {"rev-vdW-DF2": 0.68, "RPBE": 0.64, "BEEF-vdW": 0.66, "r²SCAN+rVV10": 0.76, "range": "0.12 eV, 18% of their mean size", "signs": "agree"}, "in_rev-vdW-DF2": {"depth_Å": 0.64, "height_over_the_clean_face's_outermost_atoms_Å": -0.86, "nearest_neighbours_Å": {"Ni": [1.73, 1.73, 1.73, 1.85, 1.85, 1.85]}, "bader_charge_e": -0.17, "largest_move_of_a_film_atom_Å": 0.07, "strain_energy_of_the_film_without_its_guests_on_the_structures_mesh_eV": 0.08, "change_of_the_cell's_moment_μB": -0.7, "wavenumbers_cm-1": "706 853 855", "it_and_its_neighbours_Å": "H 0.00 0.00 -0.86; Ni -1.27 0.74 0.05; Ni 1.27 0.73 0.05; Ni 0.00 -1.47 0.05; Ni -1.25 -0.72 -2.01; Ni 1.25 -0.72 -2.01; Ni 0.00 1.45 -2.01"}}, "deep": {"formation_energy_eV": {"from": "½ H2, in the gas", "rev-vdW-DF2": 0.17, "RPBE": 0.28, "BEEF-vdW": 0.35, "r²SCAN+rVV10": 0.16, "range": "0.19 eV, 79% of their mean size", "signs": "agree"}, "energy_over_that_on_the_face_eV": {"rev-vdW-DF2": 0.71, "RPBE": 0.66, "BEEF-vdW": 0.68, "r²SCAN+rVV10": 0.75, "range": "0.09 eV, 13% of their mean size", "signs": "agree"}, "in_rev-vdW-DF2": {"depth_Å": 2.93, "height_over_the_clean_face's_outermost_atoms_Å": -3.0, "nearest_neighbours_Å": {"Ni": [1.77, 1.78, 1.78, 1.79, 1.79, 1.79]}, "bader_charge_e": -0.17, "largest_move_of_a_film_atom_Å": 0.05, "strain_energy_of_the_film_without_its_guests_on_the_structures_mesh_eV": 0.07, "change_of_the_cell's_moment_μB": -0.6, "wavenumbers_cm-1": "800 809 820", "it_and_its_neighbours_Å": "H 0.00 0.00 -3.00; Ni -1.26 -0.72 -4.02; Ni 1.26 -0.72 -4.02; Ni 0.00 1.46 -4.02; Ni 0.00 -1.45 -1.95; Ni -1.26 0.73 -1.95; Ni 1.26 0.73 -1.95"}}}, "barriers": {"rates": "By transition-state theory for one atom, at kT/h over the highest in free energy of the top and the two states, with no tunnelling or count of equivalent paths. Only that atom vibrates, harmonically and as in rev-vdW-DF2, with modes under 50 cm⁻¹ raised to that. At a top it has the two modes across its own motion.", "°C": [200, 300, 400], "from the face to the shallow state": {"route": "PET-MAD's route has 1 saddle.", "inward": {"barrier_eV": {"rev-vdW-DF2": 0.79, "RPBE": 0.73, "BEEF-vdW": 0.75, "r²SCAN+rVV10": 0.83, "range": "0.10 eV, 13% of their mean size"}, "rev-vdW-DF2_zero_point_change_to_the_top_eV": 0.02, "rev-vdW-DF2_prefactor_at_300_°C_per_s": "9.1e+12", "log10_rate_constant_per_s": {"rev-vdW-DF2": [4.3, 5.9, 6.9], "RPBE": [5.0, 6.4, 7.4], "BEEF-vdW": [4.7, 6.2, 7.2], "r²SCAN+rVV10": [3.9, 5.5, 6.6], "range": [1.1, 0.9, 0.8]}}, "outward": {"barrier_eV": {"rev-vdW-DF2": 0.11, "RPBE": 0.09, "BEEF-vdW": 0.09, "r²SCAN+rVV10": 0.07, "range": "0.04 eV, of values near zero"}, "rev-vdW-DF2_zero_point_change_to_the_top_eV": 0.05, "rev-vdW-DF2_prefactor_at_300_°C_per_s": "8.0e+12", "log10_rate_constant_per_s": {"rev-vdW-DF2": [11.3, 11.6, 11.8], "RPBE": [11.4, 11.7, 11.9], "BEEF-vdW": [11.4, 11.7, 11.9], "r²SCAN+rVV10": [11.6, 11.9, 12.0], "range": [0.3, 0.3, 0.2]}}, "top_in_rev-vdW-DF2": {"depth_Å": -0.04, "height_over_the_clean_face's_outermost_atoms_Å": -0.22, "nearest_neighbours_Å": {"Ni": [1.56, 1.56, 1.56]}, "bader_charge_e": -0.22, "largest_move_of_a_film_atom_Å": 0.12, "strain_energy_of_the_film_without_its_guests_on_the_structures_mesh_eV": 0.2, "change_of_the_cell's_moment_μB": -0.6, "wavenumbers_cm-1": "1568 1577", "it_and_its_neighbours_Å": "H 0.00 0.00 -0.22; Ni 1.33 0.77 0.04; Ni 0.00 -1.54 0.04; Ni -1.33 0.77 0.04"}, "minima_on_its_two_sides_in_rev-vdW-DF2": {"outer": {"is": "on the face", "depth_Å": -1.17, "eV_against_the_top_on_the_structures_mesh": -0.79}, "inner": {"is": "shallow", "depth_Å": 0.64, "eV_against_the_top_on_the_structures_mesh": -0.13}}}, "from the shallow state to the deep state": {"route": "PET-MAD's route has 2 saddles, of which DFT tried the highest 2.", "inward": {"barrier_eV": {"rev-vdW-DF2": 0.48, "RPBE": 0.46, "BEEF-vdW": 0.46, "r²SCAN+rVV10": 0.51, "range": "0.05 eV, 10% of their mean size"}, "rev-vdW-DF2_zero_point_change_to_the_top_eV": 0.06, "rev-vdW-DF2_prefactor_at_300_°C_per_s": "8.0e+12", "log10_rate_constant_per_s": {"rev-vdW-DF2": [7.1, 8.1, 8.9], "RPBE": [7.3, 8.3, 9.0], "BEEF-vdW": [7.4, 8.4, 9.1], "r²SCAN+rVV10": [6.8, 7.9, 8.7], "range": [0.6, 0.5, 0.4]}}, "outward": {"barrier_eV": {"rev-vdW-DF2": 0.46, "RPBE": 0.44, "BEEF-vdW": 0.44, "r²SCAN+rVV10": 0.52, "range": "0.08 eV, 17% of their mean size"}, "rev-vdW-DF2_zero_point_change_to_the_top_eV": 0.06, "rev-vdW-DF2_prefactor_at_300_°C_per_s": "8.1e+12", "log10_rate_constant_per_s": {"rev-vdW-DF2": [7.4, 8.4, 9.1], "RPBE": [7.6, 8.5, 9.2], "BEEF-vdW": [7.6, 8.6, 9.2], "r²SCAN+rVV10": [6.8, 7.9, 8.6], "range": [0.8, 0.7, 0.6]}}, "top_in_rev-vdW-DF2": {"depth_Å": 1.68, "height_over_the_clean_face's_outermost_atoms_Å": -1.91, "nearest_neighbours_Å": {"Ni": [1.54, 1.54, 1.54]}, "bader_charge_e": -0.18, "largest_move_of_a_film_atom_Å": 0.11, "strain_energy_of_the_film_without_its_guests_on_the_structures_mesh_eV": 0.23, "change_of_the_cell's_moment_μB": -0.8, "wavenumbers_cm-1": "1674 1677", "it_and_its_neighbours_Å": "H 0.00 0.00 -1.91; Ni 1.33 -0.77 -1.98; Ni -1.33 -0.77 -1.98; Ni 0.00 1.54 -1.98"}, "minima_on_its_two_sides_in_rev-vdW-DF2": {"outer": {"is": "shallow", "depth_Å": 0.64, "eV_against_the_top_on_the_structures_mesh": -0.47}, "inner": {"is": "deep", "depth_Å": 2.29, "eV_against_the_top_on_the_structures_mesh": -0.21}}}}, "run_times": ["rev-vdW-DF2 single points on a crystal at several volumes in VASP (1 atoms): 356 s on 16 vCPUs (AMD EPYC).", "RPBE single points on a crystal at several volumes in VASP (1 atoms): 41 s on 16 vCPUs (AMD EPYC).", "BEEF-vdW single points on a crystal at several volumes in VASP (1 atoms): 380 s on 16 vCPUs (AMD EPYC).", "r²SCAN+rVV10 single points on a crystal at several volumes in VASP (1 atoms): 106 s on 16 vCPUs (AMD EPYC).", "a search with the learned potential PET-MAD, 6 runs (54 to 55 atoms): 3 to 383 s each on 16 vCPUs (AMD EPYC, Intel Xeon).", "rev-vdW-DF2 relaxation of a slab in VASP, with the learned potential PET-MAD choosing the steps, 10 runs (54 to 55 atoms): 1,260 to 3,187 s each on 16 vCPUs (AMD EPYC, Intel Xeon).", "rev-vdW-DF2 single point on a slab in VASP, with Bader's charges by critic2, 7 runs (54 to 55 atoms): 1,819 to 4,895 s each on 16 vCPUs (AMD EPYC, Intel Xeon).", "RPBE, BEEF-vdW and r²SCAN+rVV10 single points on a slab in VASP, 6 runs (54 to 55 atoms): 6,021 to 18,661 s each on 16 vCPUs (AMD EPYC, Intel Xeon).", "rev-vdW-DF2 test for spin, force constants of a guest, and single point without it in VASP, 5 runs (55 atoms): 2,227 to 4,234 s each on 16 vCPUs (AMD EPYC).", "rev-vdW-DF2 search for a saddle in VASP, with the learned potential PET-MAD choosing the steps, 3 runs (55 atoms): 2,036 to 3,484 s each on 16 vCPUs (AMD EPYC).", "rev-vdW-DF2 relaxations from a saddle's two sides in VASP, with the learned potential PET-MAD choosing the steps, 2 runs (55 atoms): 3,289 to 4,981 s each on 16 vCPUs (AMD EPYC, Intel Xeon).", "rev-vdW-DF2 relaxation of a molecule, and its single points in four functionals, in VASP (2 atoms): 132 s on 16 vCPUs (AMD EPYC)."]}